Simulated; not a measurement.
{"formula": "Ti7Te12", "space_group": "P-1", "property": "band gap", "method": {"name": "HSE06, without phonons or spin–orbit coupling", "program": "dft", "known_error": "In our tests HSE06 left no gap in two magnets that are measured to have one of about 1 eV or more."}, "notes": ["The calculation keeps the crystal's symmetry, so it could miss a gap that needs orbitals or charges to order, or atoms to pair.", "The remaining notes are on the crystal's structure and ground state.", "r²SCAN+rVV10 can give a metal moments that are too large, or that the real one lacks, and can choose the wrong order."], "values": {"band_gap_eV": 0.0}, "structure": {"cell": {"a": 7.688, "b": 10.154, "c": 13.29, "alpha": 80.44, "beta": 89.83, "gamma": 79}, "sites": [["Ti", "1a", 0, 0, 0], ["Ti", "1d", 0.5, 0, 0], ["Ti", "2i", 0.0799, 0.6657, 0.5046], ["Ti", "2i", 0.1713, 0.3224, -0.0006], ["Ti", "2i", 0.2528, 0.9891, 0.5084], ["Ti", "2i", 0.3205, 0.7235, 0.7388], ["Ti", "2i", 0.3348, 0.6711, 0.998], ["Ti", "2i", 0.4255, 0.3274, 0.4922], ["Te", "2i", 0.0211, 0.8642, 0.6303], ["Te", "2i", 0.0636, 0.7503, 0.127], ["Te", "2i", 0.1035, 0.5811, 0.8744], ["Te", "2i", 0.132, 0.4764, 0.3718], ["Te", "2i", 0.2006, 0.1944, 0.6242], ["Te", "2i", 0.2298, 0.0785, 0.1282], ["Te", "2i", 0.27, 0.9226, 0.8692], ["Te", "2i", 0.2962, 0.8024, 0.377], ["Te", "2i", 0.3701, 0.5148, 0.6292], ["Te", "2i", 0.392, 0.418, 0.1285], ["Te", "2i", 0.4402, 0.2502, 0.8718], ["Te", "2i", 0.4541, 0.1321, 0.3679]], "relaxed_in": "r²SCAN+rVV10", "starting_structure": "a guess, made by putting other elements into another crystal's structure, and relaxing or resizing it with learned potentials"}, "ground_state": {"method": "r²SCAN+rVV10", "program": "dft", "energy_above_hull_meV_per_atom": 25, "band_gap_eV": 0.0, "band_gap_with_spin_orbit_eV": 0.0, "magnetic_order": "antiferromagnetic"}, "notes_on_the_results": {"notes": ["The moments change markedly in HSE06: one on Ti is 0.35 μB and has turned over, against 0.45 μB in r²SCAN+rVV10."]}, "run_times": {"this_property": ["HSE06 single point with band energies (76 atoms, 4 k-points, bands at 3 k-points, spin-polarised): 22 min on 32 vCPUs (Intel Xeon).", "PBEsol+U single point, 8 runs (76 atoms, 4 k-points, spin-polarised): 37 s to 2.6 min each on 16 vCPUs, summing to 13 min.", "PBEsol+U search for the lowest filling of the orbitals (76 atoms, 4 k-points, spin-polarised, light settings): 59 min on 32 vCPUs (Intel Xeon).", "The DFT code, check of an input that wasn't run, unfinished: 18 s on 32 vCPUs (AMD EPYC).", "Together these used 46 vCPU-hours."]}}